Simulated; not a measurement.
{"fragment": "CH3C(CH)(CH3)NH2", "formula": "C4H9N", "face": "Co(0001)", "about": "Part of a network of reactions for the thermal atomic layer deposition of Co on itself. The slab was cut from the crystal at rev-vdW-DF2's lattice (a = 2.478, c = 4.003 Å), and is 6.0 Å thick, with its lowest 50% of atoms held. It's a magnet in rev-vdW-DF2, with up to 1.7 μB on an atom, and the learned potentials that proposed its structures take no spin. In rev-vdW-DF2's tests of this slab with Cl, CO and an adatom, a finer k-mesh than the energies' moved an energy of adsorption by up to 0.02 eV (1.2%), a wider cell (where the site was the same) by 0.01 eV (0.7%), and more held layers by 0.02 eV (0.9%), where the percentages are of those energies' mean size. r²SCAN+rVV10 makes the clean slab a stronger magnet than rev-vdW-DF2 does (1.80 μB an atom against 1.67), and can stand apart on it: counted from CH₄ and H₂, it puts a C atom 0.67 eV higher, against at most 0.13 on the pure metals without spin.", "method": "Plane-wave PAW DFT. rev-vdW-DF2 made the structures and vibrations, from starts that learned potentials proposed, and r²SCAN+rVV10, optB88-vdW and RPBE are single points on those structures. optB88-vdW is close kin to rev-vdW-DF2, so their agreement shows little, and RPBE has no dispersion, so it binds large fragments too weakly. A star marks what is adsorbed. Each fragment is alone in its cell on a clean face, where a film that grows is crowded and rough. Energies are electronic, with no zero-point energy unless they say so. The slab is Co64, with its lowest 32 atoms held, in a cell of 0.85 nm² by 25 Å, with a dipole correction. Its k-mesh is 2×2 shifted for structures and 3×3 shifted for energies, which are extrapolated from a Gaussian smearing of 0.2 eV. Each energy had a search for lower electronic states. rev-vdW-DF2's also tested for a magnet, and the other methods have spin only where it found one. Free molecules and solids were relaxed in rev-vdW-DF2 too, in cells and meshes of their own, and each method has one cutoff for them and the slab. Atoms count as bonded within 1.22 times the sum of their covalent radii plus 0.1 Å, and hollows of different stacking aren't told apart. Wavenumbers are with the slab held still, so by the reduced mass the stretch of a bond to one of its atoms is too low, by up to about half where that atom is much the lighter.", "search": "The learned potential PET-MAD relaxed 112 starts, which were made by docking it at random sites. It then tried 96 changes to the lowest. Another learned potential relaxed 144 more starts. DFT relaxed 3 of the proposed structures.", "known_errors": ["Against 9 binding energies of H, O and small molecules on Ru, Rh and Ir, derived from measurements, the mean absolute error was 0.33 eV (29% of the mean size) in rev-vdW-DF2, 0.49 (43%) in r²SCAN+rVV10, 0.33 (29%) in optB88-vdW and 0.29 (25%) in RPBE. In rev-vdW-DF2, all of them were too strong. RPBE's error is mostly that of NH₃ and two alkanes, which it binds too weakly or not at all. In rev-vdW-DF2, 7 differences between them of over 0.2 eV (0.61 on average) were 25% off, and 100% had the right sign. So rev-vdW-DF2 missed our pass mark (0.2 eV and 25%, with differences under 50% off and 85% right in sign). Trends between faces are barely tested. No measured case had a halogen, a precursor or a large ligand, or was on Mo or a compound.", "A random 75 early fragments were searched again, about three times as hard and from another seed. In rev-vdW-DF2 that found a state over 0.1 eV lower (3% of a mean formation energy) in 6 of them, by at most 0.8 eV. The larger ones among them had had about 50 to 65 starts on PET-MAD, where later ones have 112."], "first_starts_that_became_something_else_on_PET-MAD": {"CH3C(C)(CH3)NH2* + H*": 15, "cyclo[C(CH3)2CHNH2]*": 1}, "formation_energy_eV": {"reaction": "4 CH4(g) + NH3(g) → CH3C(CH)(CH3)NH2* + 5 H2(g)", "rev-vdW-DF2": 2.39, "r²SCAN+rVV10": 2.85, "optB88-vdW": 2.42, "RPBE": 4.42, "range": "2.03 eV, 67% of their mean size (0.46 eV without RPBE)", "signs": "agree"}, "in_rev-vdW-DF2": {"bonded": "C to 3 Co; H to 1 Co; N to 1 Co", "bonds_to_the_slab_Å": {"C1–Co(s)": [1.94, 1.94, 2.09], "H2–Co(s)": [1.83], "N12–Co(s)": [2.08]}, "own_bonds_Å": {"C1–H2": 1.16, "C1–C3": 1.54, "C3–C4": 1.54, "C3–C8": 1.54, "C3–N12": 1.52}, "bader_charge_e": -0.38, "bader_charges_e": {"C1": -0.47, "C3": 0.32, "C4": 0.01, "C8": 0.01, "N12": -0.98}, "work_function_eV": {"clean": 5.21, "with_it": 3.88}, "d_band_centre_of_the_bonded_atoms_when_clean_eV": -1.39, "moment_of_the_cell_μB": {"clean": 106.89, "with_it": 105.42}, "largest_move_of_a_slab_atom_Å": 0.13, "wavenumbers_cm-1": "62 90 104 209 222 248 253 310 372 395 441 510 528 571 648 751 875 909 915 982 1001 1032 1127 1170 1249 1317 1340 1363 1421 1431 1439 1449 1569 2377 2924 2929 2993 2996 3011 3016 3335 3405", "poses_and_their_eV_above_it_on_the_structures_mesh": [["C to 3 Co; H to 1 Co; N to 1 Co", 0.0], ["C to 3 Co; N to 1 Co", 0.0], ["C to 3 Co; H to 1 Co; N to 1 Co", 0.3]], "structure_Å": "C1 0.00 0.00 1.38; H2 -0.93 -0.53 1.81; C3 0.78 0.44 2.63; C4 1.19 -0.78 3.46; H5 1.70 -0.46 4.38; H6 0.31 -1.37 3.73; H7 1.86 -1.43 2.88; C8 -0.07 1.40 3.47; H9 -0.31 2.31 2.90; H10 -1.02 0.92 3.75; H11 0.46 1.68 4.40; N12 2.03 1.17 2.18; H13 2.86 0.71 2.57; H14 2.03 2.13 2.56; Co(s) -1.41 -0.81 0.06; Co(s) 1.08 -0.85 0.01; Co(s) -0.20 1.36 0.01; Co(s) 2.31 1.33 0.13"}, "run_times": ["a search for a fragment's poses with the learned potential PET-MAD (78 atoms): 561 s on 16 vCPUs (AMD EPYC).", "relaxations with a learned potential, and not DFT (78 atoms): 24 s on one shared H100.", "rev-vdW-DF2 relaxation of a slab, 4 runs (64 to 78 atoms): 82 to 984 s each on 16 vCPUs (AMD EPYC, Intel Xeon).", "rev-vdW-DF2 single point on a slab, with a search for lower electronic states, 3 runs (64 to 78 atoms): 125 to 431 s each on 16 vCPUs (AMD EPYC, Intel Xeon).", "r²SCAN+rVV10 single point on a slab, with a search for lower electronic states, 2 runs (64 to 78 atoms): 301 to 309 s each on 16 vCPUs (AMD EPYC).", "optB88-vdW single point on a slab, with a search for lower electronic states, 2 runs (64 to 78 atoms): 136 to 268 s each on 16 vCPUs (AMD EPYC, Intel Xeon).", "RPBE single point on a slab, with a search for lower electronic states, 2 runs (64 to 78 atoms): 103 to 164 s each on 16 vCPUs (AMD EPYC).", "rev-vdW-DF2 force constants of an adsorbate by finite differences in the DFT code, 3 runs (78 atoms): 442 to 1,358 s each on 16 vCPUs (AMD EPYC, Intel Xeon)."]}